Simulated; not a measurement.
{"formula": "Y3AsS6", "space_group": "Cmc2_1", "property": "spin–orbit splittings at the band edges", "method": {"name": "r²SCAN with spin–orbit coupling", "program": "dft", "known_error": "In our tests on 11 semiconductors with no atom heavier than tellurium, r²SCAN's split-off energies were typically 5% under the measured ones (in Carrier and Wei, arXiv:cond-mat/0403409), while its gaps are usually too narrow, and its spin splittings have had only one test against measurement (Sakano et al., arXiv:1205.3005)."}, "notes": ["The bands, and so the gap, were made self-consistent with spin–orbit coupling, with no atom moved.", "Coordinates of k are in the reciprocal axes of the conventional cell.", "The remaining notes are on the crystal's structure and ground state.", "The gap in r²SCAN is typically 20 to 30% too narrow, by our tests."], "values": {"r²SCAN_gap_without_the_coupling_eV": 1.95, "r²SCAN_gap_with_the_coupling_eV": 1.93, "valence_top_at": "near k = (0, 0, 0.29)", "conduction_bottom_at": "near k = (0, 0.5, 0)", "valence_spin_splitting_meV": 0, "conduction_spin_splitting_meV": 72}, "structure": {"cell": {"a": 10.547, "b": 13.107, "c": 6.911}, "sites": [["Y", "4a", 0, 0.0994, 0], ["Y", "8b", 0.1865, 0.3973, 0.0733], ["As", "4a", 0, 0.3207, 0.638], ["S", "4a", 0, 0.276, 0.2107], ["S", "4a", 0, 0.4753, 0.8196], ["S", "8b", 0.1628, 0.2396, 0.7875], ["S", "8b", 0.1643, 0.0242, 0.2846]], "relaxed_in": "r²SCAN", "starting_structure": "a calculated one from the Alexandria database"}, "ground_state": {"method": "r²SCAN", "program": "dft", "energy_above_hull_meV_per_atom": 62, "magnetic_order": "none"}, "notes_on_the_results": {"notes": ["Without the coupling, neither edge is a threefold level that lies clear of the other bands, so no split-off energy is given.", "Spins at the valence edge: the band's two branches lie within 1 meV of each other. The edge lies 0.189 Å⁻¹ from the zone-boundary point k = (0, 0, 0.5), where time reversal makes them meet, and 208 meV higher than the band there. That is more than the splitting, so the edge has been moved by something else, and no linear coefficient describes it.", "Spins at the conduction edge: the band's two branches lie 72 meV apart, with their spins along [1 0 0]. The edge is a valley away from the k-points at which time reversal makes them meet, so it has no linear coefficient. Of such points the band comes nearest to the edge at the zone-boundary point k = (0, 1, 0), 35 meV higher, near which its branches part by 2αk, with α of 0.27 eV Å along [0 1 0] and next to nothing across it."]}, "run_times": {"this_property": ["r²SCAN+SOC single point with band energies (20 atoms, 24 k-points, with a search for the band edges over many further k-points): 88 s on 16 vCPUs (AMD EPYC)."]}}